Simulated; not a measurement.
{"formula": "SrRh4B4", "space_group": "P4_2/n", "property": "optical response and colour of a metal", "method": {"name": "r²SCAN", "program": "dft", "known_error": "In our tests on 21 metals, its reflectance near 633 nm missed the measured one by 4 percentage points in the median, but by 19 to 28 in copper, TiN and AuAl₂, and in an earlier test by 38 in VN."}, "notes": ["The spectrum is that of independent particles, without local fields or spin–orbit coupling. The free electrons' damping isn't calculated, but taken as 0.1 eV. The transitions between bands are smeared by 0.1 eV, and their lifetimes, which would smooth peaks and dips, are left out.", "A reflectance is a flat surface's at normal incidence, and the colour is that of its mirror reflection in daylight. They and ε are means over polarisations. The film is free-standing and has that mean ε, and the sunlight is AM1.5G. The sphere is far smaller than the wavelength, and a value for a range is a mean over photon energy.", "The lowest plasmon is taken as the first energy at which ε₁ rises through zero with an ε₂ under 2, or under 5 if that zero is sharp. The strongest peak of energy loss can lie far higher. Over 8 eV ε₁ often grazes zero, so the plasmon can be many eV wide, and another zero could have counted. Its energy hasn't been tested against measurement."], "values": {"unscreened_plasma_energy_of_free_electrons_eV": 3.06, "least_unscreened_plasma_energy_over_polarisations_eV": 1.88, "polarisation_of_plasmon_and_onset": "along c", "lowest_plasmon_eV": 17.58, "interband_onset_eV": null, "reflectance_percent": {"450 nm": 48, "550 nm": 49, "633 nm": 49, "650 nm": 49}, "permittivity_at_633_nm": {"ε1": 7.4, "ε2": 19}, "interband_ε2": {"0.5 eV": 16, "0.75 eV": 15, "1 eV": 22, "1.25 eV": 24, "1.5 eV": 19, "2 eV": 19, "3 eV": 14, "5 eV": 7.7}, "colour_CIELAB": {"L*": 75, "a*": 0, "b*": 0, "C*": 1}, "sunlight_absorbed_by_an_opaque_piece_percent": 49, "daylight_through_a_10_nm_film_percent": 24, "width_of_hyperbolic_range_eV": 0.0, "absorption_of_a_small_sphere_in_water_um2_per_um3": {"400 to 700 nm": 14, "700 to 1350 nm": 4.7}, "mean_interband_ε2_from_800_to_2500_nm": 19}, "structure": {"origin_choice": 2, "cell": {"a": 7.564, "c": 4.002}, "sites": [["Sr", "2a", 0.25, 0.25, 0.25], ["Rh", "8g", 0.0998, 0.6372, 0.1432], ["B", "8g", 0.0405, 0.912, 0.1441]], "relaxed_in": "r²SCAN", "starting_structure": "a calculated one from the Alexandria database"}, "ground_state": {"method": "r²SCAN", "program": "dft", "energy_above_hull_meV_per_atom": 8, "magnetic_order": "none"}, "notes_on_the_results": {"notes": ["The free electrons' plasma energy is 3.06 eV (1.9 across c and 4.6 along c). The plasmon is given for light polarised along c, where the crystal conducts best. That polarisation's ε₁ first rises through zero at 1.56 eV, but with an ε₂ of 17 that is too damped to count as a plasmon. The lowest zero that is sharp, or has little loss, is the plasmon at 17.58 eV.", "Up to 8 eV, the mean ε₂ of the transitions between bands has a local peak of 24 at 1.2 eV. For light polarised along c, the ε₂ of the transitions between bands is already over 1 at 0.3 eV, the lowest energy that is looked at, so no onset is given. A clear window, in which it stays under 1 just above the plasmon, is looked for only where the plasmon lies under 5 eV.", "At 633 nm, depending on the polarisation, it reflects 51% across c and 45% along c, a contrast of 6 points.", "The absorption of a small sphere of it in water has no strong, clear peak between 0.5 and 5 eV, but rises to 55 μm² per μm³ by 5 eV. The sphere's plasmon needs ε₁ near −3.5 and a small ε₂.", "From 6.53 eV to 8 eV, the highest that is looked at, ε₁ is negative for one polarisation and positive for another, and that is the widest of several such stretches. But to count as hyperbolic it has to be larger in size than ε₂ in both, and no such range is 0.05 eV wide. Within that stretch it comes nearest at 6.76 eV, where ε is 0.89 + 5.4i across c and −1.2 + 5.9i along c."]}, "run_times": {"this_property": ["r²SCAN single point with independent-particle optics (18 atoms, 252 k-points, 63-point k-mesh for the optics, 215 bands, k·p interpolation between the k-points): 58 s on 16 vCPUs (Intel Xeon)."]}}